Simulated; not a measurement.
{"formula": "Mg2TaMoO6", "space_group": "P2_1/m", "property": "magnetic ground state among collinear orders", "method": {"name": "r²SCAN+U (U = 2.7 eV on Mo)", "program": "our DFT code", "known_error": "On oxides and halides with a U in our tests, it told rightly whether a magnet has a net moment or is an antiferromagnet in 158 of 184, missed measured ordered moments by 0.3 μB on average, and gave an order to 10 of 11 that really have none. Its competing phases and elements may have used any of our builds. Put on one zero, their energies agreed within 0.13 meV per atom in nine of ten, but about one magnetic run in fifty ended in another state."}, "notes": ["The moments are spins alone, and a site's is that within a sphere whose radius is about 0.4 of its atom's shortest bond. That holds only a third to three quarters of a 4d or 5d ion's spin.", "The values with spin–orbit coupling rest on a further run, with no atom moved and the spins started along c. All the others leave it out.", "In r²SCAN+U, our DFT code puts Mo₂O₃, of which our lists have no measured sample, 0.2 eV per Mo below a mixture of Mo and MoO₂, with the metal at its fitted energy. VASP, whose U acts on other orbitals, puts it 0.1 eV above. So the energy of a reaction in which trivalent Mo changes its valence is unsure by a few tenths of an eV per Mo, which can bear on the energy above the hull.", "The gap in r²SCAN+U may be too narrow, but a U on Mo or W can also open a gap in a crystal that is really a metal."], "caution": "Some of these results are doubtful; see the notes after them.", "values": {"magnetic_order": "antiferromagnetic", "kind_of_order_is_decided_in_this_method": true, "net_moment_μB_per_formula_unit": 0.0, "site_moments_μB": {"Mo": [1.7, -1.7]}, "with_spin_orbit": {"sizes_of_spin_moments_μB": {"Mo": 1.7}}, "without_it_on_the_same_k_points": {"sizes_of_spin_moments_μB": {"Mo": 1.7}}, "list_of_orders": [{"order": "the ground state's order (spins opposed in all of the Mo–Mo pairs at 3.82 Å, all at 5.29 Å and none at 5.40 Å)", "energy_meV_per_magnetic_atom": -11.8}, {"order": "spins opposed in all of the Mo–Mo pairs at 3.82 Å, none at 5.29 Å and all at 5.40 Å", "energy_meV_per_magnetic_atom": -11.3}, {"order": "spins opposed in all of the Mo–Mo pairs at 3.82 Å, none at 5.29 Å and none at 5.40 Å", "energy_meV_per_magnetic_atom": -8.7}, {"order": "spins opposed in half of the Mo–Mo pairs at 3.82 Å, all at 5.29 Å and none at 5.40 Å", "energy_meV_per_magnetic_atom": -8.2}, {"order": "parallel spins", "energy_meV_per_magnetic_atom": 0}]}, "structure": {"cell": {"a": 5.289, "b": 7.646, "c": 5.395, "beta": 91.21}, "sites": [["Mg", "2e", 0.0102, 0.25, 0.4658], ["Mg", "2e", 0.497, 0.25, 0.9533], ["Ta", "2a", 0, 0, 0], ["Mo", "2d", 0.5, 0, 0.5], ["O", "2e", 0.1278, 0.25, 0.0746], ["O", "2e", 0.3666, 0.25, 0.5942], ["O", "4f", 0.1559, 0.5681, 0.3162], ["O", "4f", 0.3143, 0.5671, 0.8354]], "relaxed_in": "r²SCAN+U (U = 2.7 eV on Mo)", "starting_structure": "a calculated one from the Alexandria database"}, "ground_state": {"method": "r²SCAN+U", "program": "our DFT code", "energy_above_hull_meV_per_atom": 86}, "notes_on_the_results": {"notes": ["By their coarse meshes of k-points, the list's energies can be several meV off.", "Spins are opposed in all of the Mo–Mo pairs at 3.82 Å and in all at 5.29 Å. The spins form alternating (120) layers, 3.1 Å apart.", "This is the lowest state found from 13 collinear starts. The list's distances and energies, per Mo, are from rougher runs with fewer k-points, on the structure relaxed from parallel spins. With the two compared states relaxed and with the full k-points, this state lies 12.3 meV per Mo below parallel spins. The list leaves out further states, from −8.0 up."]}}